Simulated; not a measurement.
{"property": "core-level binding energies and their shifts (XPS)", "surface": "bare monoclinic HfO₂(-111)", "species": "EtSH (ethanethiol), after a reaction on the surface. It is split into C2H5S (bonded to the surface's Hf) and H (bonded to the surface's O). Within the adsorbate 1 S–H bond opened.", "structure_from": "r²SCAN+rVV10 in our DFT code relaxed it, after a search with a learned potential. That search was for the whole adsorbate and met this product on the way, so other products may lie lower, and the barrier to it wasn't calculated. In that functional it lies at -1.69 eV from the clean slab and the free adsorbate.", "series": ["Core levels of the products of the adsorption of H2S and the thiols, RSH, on bare monoclinic HfO₂(-111), changing the group R", "Core levels of the products of the adsorption of ethyl compounds, EtX, on bare monoclinic HfO₂(-111), changing the head group X", "Core levels of the products of the adsorption of EtSH on bare oxides, changing the oxide", "Core levels of the products of the adsorption of EtSH on bare HfO₂, changing its form and face", "Core levels of the products of the adsorption of EtSH on monoclinic HfO₂(-111), changing how the surface is ended"], "slab": "The slab was cut from the bulk crystal, with 3 trilayers, of which the lowest is held. Its back is bare and relaxed. Here its cell has 72 O, 36 Hf, 2 C, S and 6 H in all, on 1.31 nm², which makes 0.76 of the added species per nm².", "definition": "A binding energy is the energy that takes one electron out of that atom's core shell, with the other electrons relaxed and the nuclei held, as in the main line of an X-ray photoelectron spectrum (XPS). It counts from the clean face's vacuum level, with the substrate's own lines held where they are on the clean face, as spectra are aligned in practice. A measured spectrum counts from the sample's Fermi level, and so lies several eV lower, so it's the distances between the lines here, the substrate's included, that compare with one. A shift is this line less the other, so that a positive one is a higher binding energy. Its initial-state part is the change in the depth of the shell's Kohn–Sham level without a hole, and its final-state part is the rest, which is negative where the hole is better screened. Satellites, multiplets and vibrations are left out.", "method": "Plane-wave PAW DFT in VASP 6.6.1, in r²SCAN, HSE06 and PBEsol, all on that one structure, with a cutoff of 450 eV, real-space projectors, Gaussian smearing of 0.05 eV, the Γ point, and the Coulomb kernel cut off across the vacuum. The PAW files are O, Hf_sv_GW, C, S_GW and H. Each energy is the difference of two self-consistent total energies, with and without the hole (ΔSCF). The hole is spherical and has no spin, and the rest of the core is frozen. The runs have no spin. The electron leaves the slab. Our own classical correction turns the thin slab, with a hole in every cell, into a thick solid with one hole. It treats the hole as a charge in a layered dielectric (after Komsa and Pasquarello, Phys. Rev. Lett. 110, 095505, 2013), whose permittivity is the slab's own answer to a field in r²SCAN. With a hole the bands' fillings are held, with few or no empty bands, so VASP's warnings of too few bands and of their order are expected. The energy is minimised until a step gains under 3 meV, or for at most 16 steps (twice, if those still gain over 30), in PBEsol from the ground state's orbitals, and then in each other functional from the last one's. That aims at the state which grows out of the ground state, though where the hole pulls an empty level down, electrons can drift into it. Charges are Bader's, from critic2, and count the hole's own. They're only a rough guide to a shift, since a hole makes its atom's basin swell, and the border between two atoms of one element moves easily. So a species' gain of Bader electrons overstates what the hole draws from the slab, most of all where its atom is bonded to the surface. A bond here is a distance within about 0.4 Å of the sum of two covalent radii.", "scale": "The calculation gives only differences, so each functional is made to match one measured line of each element, which no shift depends on: S 2p3/2 at 170.2 eV in H2S gas (as given by Jolly, 1980); C 1s at 290.84 eV in CH4 gas (as given by Wang and Chong, 2025); Hf 4f7/2 at 14.2 eV from the Fermi level in hafnium (as given by the X-Ray Data Booklet), with HSE06 made to match r²SCAN on HfCl4 gas instead; O 1s at 539.9 eV in H2O gas (as given by Ozaki et al., 2016). ", "known_errors": "Our lab check was on OH, water and small molecules on oxides, half of them on TiO₂. r²SCAN missed 14 measured shifts between two lines of one element in one sample by 0.30 eV on average, or 11% of their mean size (HSE06 by 0.31 eV and PBEsol by 0.29 eV), and by 1.1 at most, and had the right sign in 14 of the 14 of 0.2 eV or more. It missed 4 distances between lines of unlike elements by 0.34 eV on average, or 0.16% (HSE06 by 0.26 eV and PBEsol by 0.53 eV), and by 0.5 at most. That met our own marks. It had no case like this one, with such a species on this sort of substrate, so these values' errors may be larger. A transition metal's own line in a compound is less sure: r²SCAN missed 6 measured shifts of Ti, Cr, Fe and Co between gases by 0.45 eV on average, or 18% (HSE06 by 0.30 eV). The scale of Hf is set in a metallic crystal, and carries over to other materials less well. On such scales r²SCAN's binding energies of gases were off from measurements by -0.1 to +0.1 eV for Sn, -1.2 to -0.3 eV for Ti, -1.1 to -0.3 eV for Cr, +0.3 to +0.4 eV for Fe and +0.2 to +0.9 eV for Co (at most 0.3%), and no other element was tested. A distance between such a line and another element's has that error too, and shifts between like compounds should be surer. On the molecules by which we chose the PAW files, r²SCAN's shifts differed on average from those of all-electron PySCF, whose whole core relaxes, by 0.29 eV for S (6%; 6 molecules; 0.05 eV in the final-state part alone), 0.05 eV for C (1%; 10 molecules; 0.03 eV in the final-state part alone), 0.04 eV for Hf (2%; 3 molecules; 0.25 eV in the final-state part alone) and 0.03 eV for O (2%; 8 molecules; 0.05 eV in the final-state part alone). In tests on a few insulators and semiconductors, a line moved by 0.03 eV on average and 0.16 at most with the holes twice as far apart, at the same coverage (21 holes, in PBEsol); by 0.03 eV on average and 0.10 at most with a thicker slab (9 holes, in PBEsol); by 0.01 eV on average and 0.08 at most with a finer k-mesh (15 holes, in PBEsol); by 0.03 eV on average and 0.13 at most with a cutoff of 600 eV and exact projectors (9 holes, in r²SCAN). Between our thin slabs of one compound, the distance of the substrate's own lines from each other varies by up to about 0.4 eV (0.7 in SrTiO₃). No shift of a surface species from a free molecule was checked against measurements, and such a one also has the error of the face's vacuum level. The lines are for this coverage, and include the field of the species in the other cells. In three PBEsol tests outside metals, a quarter of the coverage moved a line by 0.14 to 0.37 eV, or 14 to 27% of the species' change to the vacuum level. A line also depends on its structure: bonds 0.02 Å shorter moved one molecule's Hf 4f by 0.22 eV.", "substrate": {"about": "Its own lines are of a hole on one atom near the clean slab's middle, which is only 4 Å under its outermost atoms, moved by their initial-state shifts to the mean of that element's atoms there.", "binding_energy_eV": {"Hf 4f7/2": {"r²SCAN": 21.57, "HSE06": 21.54, "PBEsol": 21.24}, "O 1s": {"r²SCAN": 535.48, "HSE06": 535.48, "PBEsol": 535.65}}, "standard_deviation_of_those_atoms'_levels_in_r²SCAN_eV": {"Hf": 0.1, "O": 0.33}, "electronic_permittivity_in_the_slab's_middle_in_r²SCAN": 4.5, "change_of_the_vacuum_level_from_the_clean_face's_in_r²SCAN_eV": -0.32}, "lines": [{"line": "S 2p3/2", "atom": "S1", "which_is": "S in C2H5S, bonded to C, and to Hf of the surface", "atoms_like_it_with_itself": 1, "bond_lengths_ang": {"C": [1.83], "surface Hf": [2.56]}, "hydrogen_bonds": ["accepted from O, 2.54 Å from the H"], "height_over_the_clean_face's_outermost_heavy_atom_ang": 1.0, "binding_energy_eV": {"r²SCAN": 166.48, "HSE06": 166.5, "PBEsol": 166.63}, "shifts": [{"from": "free EtSH's S bonded to H and C", "eV": {"r²SCAN": -2.7, "HSE06": -2.7, "PBEsol": -2.59}, "initial-state_part_in_r²SCAN_eV": -0.49, "final-state_part_in_r²SCAN_eV": -2.21}], "in_r²SCAN": {"bader_charge_without_and_with_the_hole_e": [-0.64, -0.36], "species'_gain_of_bader_electrons_with_the_hole": 0.3, "correction_for_the_hole's_images_already_included_eV": 2.5}}, {"line": "C 1s", "atom": "C2", "which_is": "C in C2H5S, bonded to 2 H, C and S", "atoms_like_it_with_itself": 1, "bond_lengths_ang": {"H": [1.09, 1.09], "C": [1.52], "S": [1.83]}, "height_over_the_clean_face's_outermost_heavy_atom_ang": 2.3, "binding_energy_eV": {"r²SCAN": 290.09, "HSE06": 290.11, "PBEsol": 290.11}, "shifts": [{"from": "free EtSH's C bonded to 2 H, C and S", "eV": {"r²SCAN": -1.45, "HSE06": -1.44, "PBEsol": -1.47}, "initial-state_part_in_r²SCAN_eV": 0.03, "final-state_part_in_r²SCAN_eV": -1.48}], "in_r²SCAN": {"bader_charge_without_and_with_the_hole_e": [-0.04, -1.09], "species'_gain_of_bader_electrons_with_the_hole": 0.22, "correction_for_the_hole's_images_already_included_eV": 2.67}}, {"line": "C 1s", "atom": "C3", "which_is": "C in C2H5S, bonded to 3 H and C", "atoms_like_it_with_itself": 1, "bond_lengths_ang": {"H": [1.09, 1.09, 1.1], "C": [1.52]}, "height_over_the_clean_face's_outermost_heavy_atom_ang": 2.5, "binding_energy_eV": {"r²SCAN": 289.87, "HSE06": 289.88, "PBEsol": 289.85}, "shifts": [{"from": "free EtSH's C bonded to 3 H and C", "eV": {"r²SCAN": -1.03, "HSE06": -1.03, "PBEsol": -1.06}, "initial-state_part_in_r²SCAN_eV": 0.29, "final-state_part_in_r²SCAN_eV": -1.32}], "in_r²SCAN": {"bader_charge_without_and_with_the_hole_e": [0.06, -1.09], "species'_gain_of_bader_electrons_with_the_hole": 0.16, "correction_for_the_hole's_images_already_included_eV": 2.75}}, {"line": "Hf 4f7/2", "atom": "Hf4", "which_is": "surface Hf bonded to 6 O, and to S of the species", "atoms_like_it_with_itself": 1, "bond_lengths_ang": {"O": [2.06, 2.12, 2.14, 2.16, 2.21, 2.26], "species S": [2.56]}, "height_over_the_clean_face's_outermost_heavy_atom_ang": -1.3, "binding_energy_eV": {"r²SCAN": 21.38, "HSE06": 21.35, "PBEsol": 21.06}, "shifts": [{"from": "the substrate's own line", "eV": {"r²SCAN": -0.19, "HSE06": -0.18, "PBEsol": -0.17}, "initial-state_part_in_r²SCAN_eV": -0.13, "final-state_part_in_r²SCAN_eV": -0.06}], "in_r²SCAN": {"bader_charge_without_and_with_the_hole_e": [2.58, 2.65], "correction_for_the_hole's_images_already_included_eV": 2.28}}, {"line": "O 1s", "atom": "O5", "which_is": "surface O bonded to H and 2 Hf", "atoms_like_it_with_itself": 1, "bond_lengths_ang": {"H": [0.97], "Hf": [2.14, 2.17]}, "hydrogen_bonds": ["donated to S, 2.54 Å from the H"], "height_over_the_clean_face's_outermost_heavy_atom_ang": 0.1, "binding_energy_eV": {"r²SCAN": 536.84, "HSE06": 536.83, "PBEsol": 536.86}, "shifts": [{"from": "the substrate's own line", "eV": {"r²SCAN": 1.35, "HSE06": 1.35, "PBEsol": 1.2}, "initial-state_part_in_r²SCAN_eV": 0.38, "final-state_part_in_r²SCAN_eV": 0.97}], "in_r²SCAN": {"bader_charge_without_and_with_the_hole_e": [-1.33, -0.83], "correction_for_the_hole's_images_already_included_eV": 2.34}}], "agreement_of_the_functionals": {"shifts_whose_sign_they_agree_on": 5, "shifts_whose_sign_they_disagree_on": 0, "their_mean_span": "0.07 eV, or 5% of the shifts' mean size"}, "clean_face's_top_atoms'_binding_energies_in_r²SCAN_eV": ["O bonded to 2 Hf, 0.0 Å deep: 534.35", "Hf bonded to 6 O, 1.4 Å deep: 21.67", "O bonded to 3 Hf, 0.5 Å deep: 535.17", "Hf bonded to 7 O, 1.4 Å deep: 21.33", "O bonded to 4 Hf, 2.2 Å deep: 535.37", "O bonded to 3 Hf, 1.0 Å deep: 535.04", "O bonded to 3 Hf, 2.5 Å deep: 535.28"], "structure": {"about": "In Å, with z along the outward normal. The atoms with lines are numbered, and the rest of the species and the slab's nearest atoms follow.", "cell_ang": [[11.87, 0.0, 0.0], [-4.945, 11.033, 0.0], [0.0, 0.0, 23.0]], "atoms": ["S1 0.00 0.00 0.00", "C2 1.06 -0.71 1.31", "C3 2.34 0.08 1.53", "Hf4 0.15 -1.15 -2.28", "O5 -0.88 3.03 -0.92", "H 2.84 -0.25 2.45", "H 3.07 -0.08 0.73", "H 2.13 1.15 1.62", "H 1.29 -1.74 1.04", "H 0.45 -0.72 2.21", "H -0.95 2.34 -0.23", "O -1.83 -1.72 -2.10", "O 1.37 0.37 -3.12", "O 0.55 -3.16 -2.90", "Hf -2.48 3.99 -1.96", "O 2.14 -1.67 -1.62", "Hf 0.30 2.19 -2.53", "O -1.08 0.68 -2.46", "O -0.25 -1.27 -4.51", "O 4.76 -0.59 -0.98", "O -1.42 3.28 -3.47", "Hf 3.22 0.27 -1.85", "O -1.10 5.59 -1.87", "O -3.59 2.14 -1.53", "O 1.21 4.15 -2.94", "O 2.09 2.20 -1.49", "Hf -3.01 0.02 -2.21", "Hf 0.87 -3.10 -4.99", "Hf 1.04 0.30 -5.27", "Hf 2.61 -3.65 -2.15", "O 2.17 -1.53 -5.18"]}, "run_times": ["the ground state of a slab in VASP, in PBEsol and then r²SCAN and then HSE06, with its answer to a field (117 atoms): 2,703 s on 16 vCPUs (AMD EPYC).", "a core hole of a slab in VASP, in PBEsol and then r²SCAN and then HSE06, 5 runs (117 atoms): 1,618 to 2,530 s each on 16 vCPUs (AMD EPYC, Intel Xeon)."]}